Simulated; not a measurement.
{"material": "amorphous Si₆₇Al₁₇Sr₁₆ oxide", "family": "silicate glasses and oxynitrides", "design": {"base": "Si", "second": "Al", "second_percent": 17, "third": "Sr", "third_percent": 16, "fourth": null, "fourth_percent": 0, "nitrogen": 0}, "nominal_atomic_percent": {"Al": 6.17, "O": 63.7, "Si": 24.32, "Sr": 5.81}, "method": "One cell of this glass, which learned potentials quenched from the melt and DFT then relaxed. One cell's values scatter about the glass's. Springs kept the hot anions from pairing. So fast a quench leaves more disorder than a real glass has, and the composition may really crystallise or unmix. VASP then calculated the cells in r²SCAN+rVV10 at one k-point, without spin. A cell counts as relaxed if no force is over 0.15 eV/Å. A learned potential proposes how the ions follow a strain or a field, and directions in which it slides are pinned. That can leave one cell's modulus a fifth too high. The moduli are Voigt's averages, an upper bound. Neighbours are counted within 1.32 times the cation's usual distance to its three nearest anions, and their means are over the cations. The mean bond length averages each kind of bond's median. The formation energy is from the elements' crystals and molecules, whose runs had their own cutoff and k-meshes, with no correction. The electrons' responses are plain r²SCAN's. The spectrum is of independent electrons on a finer mesh, with the empty bands raised by HSE06's shift. Tauc's line is fitted where α is 30,000 to 200,000 per cm, and no gap is given where it ends well below the cells' lowest transitions. The index is at 633 nm, from ε∞ in a finite field, with that spectrum's dispersion.", "check_against_measurements": {"summary": "Against measurements on dense films and bulk glasses of oxides and oxynitrides, this method's mean error, and its root-mean-square error in a change, were: density 1% low and 5% (45 cases); Young's modulus 18% low and 21% (29 cases); index 1% high and 3% (34 cases); dielectric constant κ 3% low and 37% (76 cases); Tauc gap 13% low and 23% (31 cases, and 1 with no value). Over amorphous materials of all sorts, they were 1% high and 2% for 50 bond lengths, and 1% high and 13% for 53 coordination numbers. No formation energy or thermal conductivity was compared.", "properties": {"density": {"bar": "met", "least_change_taken_as_resolved": "12%"}, "Young's modulus": {"bar": "missed, with an error in a change of 21% (23% among films), against a bar of 11% and 64% for predicting no change", "least_change_taken_as_resolved": "26%"}, "refractive index": {"bar": "missed, with an error in a change of 4.1% among films, against a bar of 3.5% and 19% for predicting no change", "least_change_taken_as_resolved": "7%"}, "dielectric constant κ": {"bar": "missed, with an error in a change of 37% (45% among films), against a bar of 15% and 90% for predicting no change", "least_change_taken_as_resolved": "57%"}, "Tauc gap": {"bar": "missed, with an error in a change of 23%, against a bar of 9% and 39% for predicting no change", "least_change_taken_as_resolved": "26%"}, "mean bond length": {"bar": "missed, with an error in a change of 2.7% among films, against a bar of 2% and 22% for predicting no change", "least_change_taken_as_resolved": "4%"}, "mean coordination number": {"bar": "missed, with an error in a change of 13% (15% among films), against a bar of 10% and 69% for predicting no change", "least_change_taken_as_resolved": "17%"}}}, "atoms_in_the_cell": {"Al": 6, "O": 63, "Si": 24, "Sr": 6}, "density_g_per_cm3": 2.949, "youngs_modulus_gpa": 75.36, "mean_coordination": 4.639, "mean_bond_length_angstrom": 1.92, "formation_energy_ev_per_atom": -3.079, "static_dielectric_constant": 6.474, "refractive_index": 1.575, "tauc_gap_ev": 6.42, "bulk_modulus_gpa": 50.011, "shear_modulus_gpa": 30.172, "electronic_dielectric_constant": 2.447, "hse06_gap_between_levels_at_gamma_ev": 5.59, "failures": [], "structure_from_the_learned_potential": {"cubic_cell_side_angstrom": 11.063, "positions_angstrom": {"Al": [[1.487, 4.218, 11.005], [8.466, 0.661, 6.424], [10.779, 10.938, 10.183], [1.476, 9.851, 0.916], [4.461, 9.275, 8.271], [9.536, 0.209, 1.825]], "O": [[0.481, 9.455, 4.143], [5.425, 3.551, 6.256], [0.144, 3.444, 0.996], [9.637, 10.418, 5.915], [0.53, 0.834, 5.041], [3.877, 7.224, 4.867], [5.58, 2.243, 3.977], [1.514, 4.582, 3.069], [3.707, 0.572, 10.584], [1.168, 3.299, 5.756], [2.248, 2.111, 3.629], [2.895, 10.489, 1.756], [9.401, 9.836, 10.092], [10.273, 4.532, 7.514], [9.008, 3.792, 10.702], [0.304, 7.009, 8.138], [9.148, 1.804, 1.335], [11.004, 10.735, 1.04], [11.062, 7.146, 5.318], [5.525, 7.007, 0.861], [1.339, 8.109, 0.677], [7.259, 0.575, 5.169], [9.636, 4.983, 3.315], [8.216, 4.742, 5.903], [5.028, 1.359, 1.555], [10.506, 1.642, 10.129], [7.865, 4.071, 8.371], [1.427, 7.317, 3.049], [5.262, 10.584, 3.948], [0.683, 4.89, 9.581], [7.894, 6.807, 4.291], [5.159, 9.734, 0.872], [4.784, 1.049, 6.132], [9.13, 2.285, 6.755], [9.787, 7.732, 2.987], [2.184, 2.874, 10.171], [3.785, 4.179, 4.22], [0.218, 10.722, 8.314], [3.99, 2.65, 8.214], [6.147, 6.461, 6.239], [8.19, 10.206, 1.373], [6.947, 5.442, 10.451], [6.298, 4.807, 4.155], [3.618, 6.401, 7.334], [3.423, 3.408, 1.656], [4.568, 8.265, 9.763], [7.266, 0.307, 10.23], [6.495, 1.814, 8.004], [5.34, 10.678, 8.623], [9.527, 10.993, 3.506], [7.802, 6.146, 1.782], [5.856, 4.218, 1.401], [1.441, 10.256, 10.282], [2.684, 9.378, 8.118], [9.264, 6.052, 9.376], [7.936, 10.769, 7.794], [10.818, 2.876, 3.46], [4.719, 2.85, 10.493], [4.972, 8.669, 6.75], [2.454, 0.952, 8.566], [7.08, 8.692, 10.547], [10.997, 5.792, 1.549], [2.259, 5.708, 0.605]], "Si": [[2.782, 3.539, 3.112], [9.927, 2.614, 0.228], [5.695, 0.809, 4.78], [5.545, 8.407, 11.037], [4.225, 0.043, 0.953], [8.233, 4.827, 9.743], [4.865, 2.933, 1.007], [0.105, 7.837, 3.922], [7.971, 10.025, 10.843], [1.276, 6.703, 1.482], [6.738, 0.345, 8.685], [3.469, 1.984, 9.671], [1.805, 10.572, 8.718], [10.687, 5.677, 8.651], [5.139, 2.254, 7.205], [4.617, 7.145, 6.302], [0.869, 2.35, 4.52], [6.491, 5.664, 0.924], [10.969, 4.311, 2.554], [8.85, 6.356, 3.004], [8.825, 3.845, 7.082], [5.277, 3.673, 4.647], [10.597, 10.702, 4.65], [7.116, 5.703, 5.227]], "Sr": [[1.939, 5.686, 5.626], [0.654, 2.45, 7.967], [3.222, 9.41, 4.236], [2.454, 7.015, 9.367], [7.447, 9.505, 3.682], [9.725, 8.802, 7.784]]}}, "structure_relaxed_by_dft": {"cubic_cell_side_angstrom": 11.01, "positions_angstrom": {"Al": [[1.472, 4.17, 10.964], [8.431, 0.637, 6.403], [10.719, 10.906, 10.123], [1.454, 9.824, 0.915], [4.435, 9.225, 8.222], [9.478, 0.239, 1.835]], "O": [[0.504, 9.416, 4.122], [5.441, 3.553, 6.222], [0.116, 3.414, 0.998], [9.581, 10.323, 5.9], [0.528, 0.829, 5.081], [3.88, 7.167, 4.829], [5.564, 2.237, 3.945], [1.496, 4.548, 3.056], [3.691, 0.556, 10.538], [1.185, 3.299, 5.744], [2.241, 2.082, 3.621], [2.873, 10.448, 1.763], [9.367, 9.774, 10.051], [10.241, 4.507, 7.467], [8.925, 3.822, 10.661], [0.357, 6.965, 8.087], [9.04, 1.817, 1.333], [10.946, 10.738, 1.032], [10.955, 7.118, 5.296], [5.458, 6.972, 0.889], [1.331, 8.079, 0.687], [7.22, 0.561, 5.159], [9.561, 4.947, 3.289], [8.215, 4.723, 5.832], [5.035, 1.347, 1.548], [10.403, 1.656, 10.062], [7.823, 4.071, 8.299], [1.428, 7.263, 3.053], [5.229, 10.534, 3.914], [0.664, 4.84, 9.551], [7.867, 6.804, 4.248], [5.137, 9.678, 0.89], [4.75, 1.063, 6.104], [9.099, 2.26, 6.711], [9.751, 7.722, 2.939], [2.16, 2.826, 10.141], [3.766, 4.163, 4.213], [0.204, 10.702, 8.261], [3.95, 2.674, 8.166], [6.141, 6.411, 6.212], [8.163, 10.145, 1.389], [6.869, 5.458, 10.36], [6.28, 4.8, 4.098], [3.619, 6.356, 7.304], [3.421, 3.389, 1.651], [4.545, 8.222, 9.713], [7.221, 0.295, 10.213], [6.459, 1.82, 7.993], [5.3, 10.63, 8.589], [9.495, 10.961, 3.509], [7.772, 6.145, 1.734], [5.854, 4.19, 1.385], [1.423, 10.197, 10.221], [2.661, 9.305, 8.053], [9.216, 6.056, 9.298], [7.899, 10.711, 7.78], [10.755, 2.84, 3.462], [4.706, 2.835, 10.429], [4.981, 8.621, 6.712], [2.471, 0.928, 8.503], [7.052, 8.62, 10.511], [10.924, 5.765, 1.542], [2.245, 5.661, 0.611]], "Si": [[2.771, 3.517, 3.105], [9.826, 2.621, 0.224], [5.664, 0.809, 4.756], [5.511, 8.359, 10.995], [4.209, 0.042, 0.964], [8.169, 4.841, 9.669], [4.861, 2.913, 0.998], [0.102, 7.807, 3.901], [7.94, 9.956, 10.807], [1.266, 6.666, 1.479], [6.7, 0.348, 8.665], [3.452, 1.961, 9.617], [1.792, 10.506, 8.656], [10.651, 5.648, 8.603], [5.115, 2.267, 7.176], [4.616, 7.095, 6.267], [0.869, 2.332, 4.524], [6.449, 5.646, 0.908], [10.898, 4.274, 2.551], [8.819, 6.342, 2.955], [8.797, 3.825, 7.022], [5.266, 3.668, 4.615], [10.554, 10.643, 4.654], [7.105, 5.682, 5.174]], "Sr": [[1.908, 5.677, 5.607], [0.664, 2.427, 7.927], [3.215, 9.34, 4.187], [2.481, 6.931, 9.337], [7.406, 9.449, 3.66], [9.679, 8.726, 7.769]]}}, "run_times": ["melt and quench on the learned potential PET-MAD-S 1.6 (with VASP's single points, to correct its pressure), 6 runs (97 to 99 atoms): 6,977 to 10,172 s each on 4 vCPUs (AMD EPYC).", "r²SCAN+rVV10 relaxation in VASP, 6 runs (97 to 99 atoms): 392 to 991 s each on 16 vCPUs (AMD EPYC, Intel Xeon).", "r²SCAN response to a field in VASP, 4 runs (97 to 99 atoms): 930 to 2,664 s each on 16 vCPUs (AMD EPYC).", "r²SCAN response to a field in VASP (again, by damped steps, as the Born charges had missed their sum rule) (99 atoms): 2,904 s on 16 vCPUs (AMD EPYC).", "r²SCAN+rVV10 force constants in VASP, 4 runs (97 to 99 atoms): 258 to 625 s each on 16 vCPUs (AMD EPYC, Intel Xeon).", "r²SCAN+rVV10 elastic constants in VASP, 6 runs (97 to 99 atoms): 837 to 1,221 s each on 16 vCPUs (AMD EPYC).", "HSE06 levels in VASP, 4 runs (97 to 99 atoms): 143 to 216 s each on 16 vCPUs (AMD EPYC, Intel Xeon).", "r²SCAN optical spectrum in VASP, 4 runs (97 to 99 atoms): 229 to 742 s each on 16 vCPUs (AMD EPYC)."]}